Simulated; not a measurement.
{"formula": "MgRh5Al6", "space_group": "Immm", "property": "plasma frequency and Fermi velocity", "method": {"name": "r²SCAN", "program": "The DFT code and BoltzTraP2 26.3.1", "known_error": "In our tests on 28 metals, its plasma frequencies missed the measured ones by 13% in the median and were mostly too high, most of all in the magnets Fe and FeSn, at 1.7 and 2.6 times the measured."}, "notes": ["BoltzTraP2 interpolated the bands from 1455 irreducible k-points. The sums over the Fermi surface are at 300 K, without spin–orbit coupling. The plasma frequency is Drude's, unscreened. All electrons are taken to have one mean free path λ, which isn't calculated. Correlations that make electrons heavier are left out."], "values": {"plasma_frequency_eV": 3.78, "rms_fermi_velocity_1e5_m_per_s": 5.07, "resistivity_times_mean_free_path_1e-16_ohm_m2": 19.7, "lowest_plasma_frequency_eV": 3.43, "highest_plasma_frequency_eV": 4.1, "resistivity_times_mean_free_path_along_best_axis_1e-16_ohm_m2": 17.5, "resistivity_times_mean_free_path_along_worst_axis_1e-16_ohm_m2": 25.7}, "structure": {"cell": {"a": 4.266, "b": 6.011, "c": 12.852}, "sites": [["Mg", "2a", 0, 0, 0], ["Rh", "2d", 0.5, 0, 0.5], ["Rh", "4i", 0, 0, 0.3337], ["Rh", "4j", 0.5, 0, 0.1618], ["Al", "4h", 0, 0.2343, 0.5], ["Al", "8l", 0, 0.2587, 0.1732]], "relaxed_in": "r²SCAN", "starting_structure": "a calculated one from the Alexandria database"}, "ground_state": {"method": "r²SCAN", "program": "dft", "energy_above_hull_meV_per_atom": 62, "magnetic_order": "none"}, "notes_on_the_results": {"notes": ["The plasma frequency is 4.10 eV along a, 3.77 along b and 3.43 along c, with a root mean square of 3.78. On their own k-mesh, these sums have 0.29 states per eV and atom at the Fermi level.", "The resistivity times λ is 17.5 × 10⁻¹⁶ Ω m² along b, 17.9 along a and 25.7 along c, with a harmonic mean of 19.7."]}, "run_times": {"this_property": ["r²SCAN single point with band energies, 8 runs (12 atoms, 243 k-points): from 8 s (bands at 210 k-points) to 18 s (bands at 728 k-points) on 16 vCPUs (AMD EPYC), summing to 95 s.", "BoltzTraP2, band interpolation and Boltzmann transport, 4 runs (12 atoms, 6 bands): from 5 s (210 irreducible k-points) to 14 s (1,455 irreducible k-points) on 4 vCPUs (AMD EPYC), summing to 32 s.", "Together these used 27 vCPU-minutes."]}}